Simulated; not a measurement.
{"formula": "BiIrSe", "space_group": "P2_13", "property": "point defect", "of": {"defect": "F on Se's site"}, "method": {"name": "r²SCAN supercell at one k-point, searched from several starting structures in PBEsol, corrected for its size, and set against HSE06's band edges", "program": "VASP 6.6.1, with our DFT code for the band edges and the permittivity, and pydefect 0.10.1 for the correction", "known_error": "Twenty donors' levels were 0.15 eV from measured ones on average, but the seven deeper than 0.1 eV were 0.4 off and the worst 1.4; formation energies were 0.5 eV off for Schottky and Frenkel pairs, nearly all in halides, and a like calculation of neutral oxygen vacancies was 0.8 eV off."}, "notes": ["Charges from +1 to −1 were calculated, in a supercell of 48 atoms whose images lie 11.0 Å apart. There, at one mean-value k-point, away from Γ, VASP relaxed eight defect structures with PBEsol, and then, with r²SCAN, the best at each charge that the defect held. A relaxation stops, often at its first step in the second functional, once it is predicted to gain under 4 meV more in the first or 8 meV in the second, and that gain is counted. One that runs out of steps may have up to 50 meV left. The size correction (after Kumagai and Oba) uses a static permittivity of 27.", "F₂ is taken as no richer than at 1000 K and 1 bar, and all else is at 0 K.", "Only the nearest neighbours are listed, so longer bonds may be left out.", "The remaining notes are on the crystal's structure and ground state.", "Without spin–orbit coupling, the gap in r²SCAN of a compound of Pb, Bi or Po can be far wider than the real one, as it is in PbTe and Bi₂Te₃.", "With spin–orbit coupling a gap in r²SCAN is usually too narrow, so it needn't be nearer the real one than the gap without."], "caution": "Some of these results are doubtful; see the notes after them.", "structure": {"cell": {"a": 6.345}, "sites": [["Bi", "4a", 0.3703, 0.3703, 0.3703], ["Ir", "4a", 0.0132, 0.0132, 0.0132], ["Se", "4a", 0.6208, 0.6208, 0.6208]], "relaxed_in": "r²SCAN", "starting_structure": "a calculated one from the Materials Project"}, "values": {"host_band_gap_eV": 1.18, "stable_charges": [1, 0], "further_charges_may_be_stable": true, "transition_levels": [{"charges": "+1/0", "above_valence_band_eV": 1.17, "below_conduction_band_eV": 0.01, "kind": "shallow donor"}], "formation_energy_with_fermi_level_at_valence_band_top_eV": {"+1": 1.67, "0": 2.83}, "formation_energy_with_fermi_level_in_mid_gap_eV": 2.26, "growth_for_these_energies": {"favours_the_defect": "most", "chemical_potentials_from_elements_at_0_K_eV": {"F": -3.45, "Se": -0.88}, "in_equilibrium_with": ["elemental Ir", "solid IrBi₂ from the Materials Project", "solid BiF₃ from the Materials Project"]}}, "ground_state": {"method": "r²SCAN", "program": "our DFT code", "energy_above_hull_meV_per_atom": 0, "magnetic_order": "none"}, "notes_on_the_results": {"notes": ["Aligned by the mean electrostatic potential, HSE06's valence-band top lies 0.25 eV below r²SCAN's, and its conduction-band bottom 0.14 eV above r²SCAN's, whose gap is 0.78 eV with the supercell's settings. These values leave out spin–orbit coupling, which narrows the ground state's gap by 0.16 eV. Unless it is said below, a deep level stays put while those edges move, so its depth changes by that edge's shift.", "The level (+1/0) is shallow: no deeper state of its electron was found by a search that began in PBEsol, and a hydrogen-like model with a calculated band mass of 0.5 free-electron masses binds it by under 0.01 eV.", "At a charge of +1, it has 1 Bi at 2.27 Å and 1 Ir at 2.70 Å, where Se had 3 Ir at 2.57 Å and 1 Bi at 2.75 Å (of which 2 Ir are now 2.83 Å away), and lies 0.4 Å off the site.", "This method can miss carriers that trap themselves on low-spin Co in its oxides, so it may miss one on Ir here, and a shallow level may in truth be deep. At a charge of −1 the extra electrons spread widely from each of the search's usual starting structures that settled in PBEsol, whose conduction band lies too low. A DX centre isn't ruled out."]}, "run_times": {"this_property": ["Our DFT code, HSE06 single point with band energies (12 atoms, 54 k-points, bands at 4 k-points): 85 s on 16 vCPUs (AMD EPYC).", "Our DFT code, HSE06 single point (12 atoms, 54 k-points): 32 s on 16 vCPUs (AMD EPYC).", "Our DFT code, r²SCAN single point with band energies (12 atoms, 5×5×5 k-mesh, bands at 4 k-points): 17 s on 4 vCPUs (AMD EPYC).", "Our DFT code, r²SCAN DFPT Γ-point phonons, permittivity and Born charges with their ground state (12 atoms, 5×5×5 k-mesh, further k-points of its own for the field's response): 78 s on 16 vCPUs (AMD EPYC).", "pydefect, finite-size charge corrections, 7 runs: 2 to 4 s each on 4 vCPUs (Intel Xeon), summing to 22 s.", "Its runs, timed or not, include those on the perfect crystal, and any on an element, but not those behind its hull of competing phases."]}}